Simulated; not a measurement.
{"formula": "Cu12Ga3Si", "space_group": "P4/mmm", "property": "relaxed structure and formation energy", "method": {"name": "r²SCAN", "program": "dft", "known_error": "On alloys and other crystals with few anions or none in our tests, it missed measured formation enthalpies by 0.05 eV per atom and volumes by 1.5% on average. Its competing phases and elements may have used any of our builds. Put on one zero, their energies agreed within 0.13 meV per atom in nine of ten, but about one magnetic run in fifty ended in another state."}, "notes": ["A learned potential took the relaxation's first steps, and DFT finished it. No distortion of lower symmetry was looked for, except any that an order of spins or orbitals brings, so the crystal may be unstable against one.", "The hull is built from a list of measured and predicted phases of these elements, in the same method. Most of those were relaxed by a learned potential and then loosely by DFT, which in a few left the potential's cell as it was.", "In our tests the cohesive energies of 22 transition metals missed by 0.4 eV per atom on average, and a compound carries its elements' errors in proportion.", "The states at the Fermi level are averaged over about 0.1 eV.", "A label such as Cu1 counts that element's sites, in the structure's order.", "The formation energy is relative to fcc Cu, α-Ga and diamond Si.", "Our list of phases has no other structure of this formula, so none was compared."], "values": {"formation_energy_eV_per_atom": -0.083, "energy_above_hull_meV_per_atom": 18, "cohesive_energy_eV_per_atom": 3.83, "band_gap_eV": 0.0, "states_at_fermi_level_per_eV_per_atom": 0.28, "unenhanced_sommerfeld_coefficient_mJ_per_K2_per_mol_of_atoms": 0.67, "density_g_per_cm3": 8.64, "volume_Å3_per_atom": 12.01, "magnetic_order": "none", "dimensions_of_bonding": 3, "is_polar": false, "nearest_neighbours_Å": {"Cu–Cu": 2.52, "Cu–Si": 2.52, "Cu–Ga": 2.57}, "neighbours": {"Cu1, Cu3 and Cu4": "4 Ga at 2.57 to 2.58 Å and 8 Cu at 2.57 to 2.59 Å [cuboctahedron]", "Cu2": "8 Cu at 2.52 Å and 4 Si at 2.57 Å [cuboctahedron]", "Cu5": "8 Cu (2 at 2.52, 4 at 2.57 and 2 at 2.59 Å), 2 Si at 2.52 Å and 2 Ga at 2.60 Å [cuboctahedron]", "Ga1 and Ga2": "12 Cu at 2.57 to 2.60 Å [cuboctahedron]", "Si": "12 Cu (8 at 2.52 and 4 at 2.57 Å) [cuboctahedron]"}, "shortest_distances_of_other_pairs_Å": {"Ga–Si": 3.61, "Ga–Ga": 3.63, "Si–Si": 3.63}, "lowest_mixture_of_other_formulas": [{"formula": "Cu3Ga", "space_group": "P6_3/mmc", "share_of_atoms": 0.417, "formation_energy_eV_per_atom": -0.105, "structure_is_from": "the Materials Project"}, {"formula": "Cu4Si", "space_group": "P2_13", "share_of_atoms": 0.312, "formation_energy_eV_per_atom": -0.081, "structure_is_from": "our own calculations"}, {"formula": "Cu9Ga4", "space_group": "P-43m", "share_of_atoms": 0.271, "formation_energy_eV_per_atom": -0.118, "structure_is_from": "the Materials Project"}], "energy_above_that_mixture_meV_per_atom": 18}, "structure": {"cell": {"a": 3.633, "c": 14.558}, "sites": [["Cu", "1a", 0, 0, 0], ["Cu", "1b", 0, 0, 0.5], ["Cu", "2g", 0, 0, 0.2532], ["Cu", "4i", 0, 0.5, 0.1263], ["Cu", "4i", 0, 0.5, 0.3798], ["Ga", "1c", 0.5, 0.5, 0], ["Ga", "2h", 0.5, 0.5, 0.2523], ["Si", "1d", 0.5, 0.5, 0.5]], "relaxed_in": "r²SCAN", "before_relaxation": {"source": "a calculated one from the Alexandria database", "space_group": "P4/mmm", "cell": {"a": 3.702, "c": 14.569}, "sites": [["Cu", "1a", 0, 0, 0], ["Cu", "1b", 0, 0, 0.5], ["Cu", "2g", 0, 0, 0.2538], ["Cu", "4i", 0, 0.5, 0.1268], ["Cu", "4i", 0, 0.5, 0.3803], ["Ga", "1c", 0.5, 0.5, 0], ["Ga", "2h", 0.5, 0.5, 0.2531], ["Si", "1d", 0.5, 0.5, 0.5]]}}, "notes_on_the_results": {"notes": ["The relaxed crystal is itself among the listed phases, one from Alexandria.", "No lower state came from starting with parallel spins."]}, "run_times": {"relaxation_and_ground_state": ["The learned potential PET-MAD, first guess at the structure, which DFT may not use (16 atoms): 13 s on 4 vCPUs (AMD EPYC).", "r²SCAN single point, 4 runs (16 atoms): from 19 s (50 k-points, spin-polarised) to 40 s (196 k-points, spin-polarised, light settings) on 4 vCPUs (Intel Xeon), summing to 2.0 min.", "r²SCAN single point (16 atoms, 1,176 k-points): 30 s on 16 vCPUs (Intel Xeon).", "r²SCAN relaxation (16 atoms, 196 k-points, 5 steps): 7 s on 16 vCPUs (AMD EPYC).", "r²SCAN single point with band energies (16 atoms, 256 k-points, bands at 130 k-points): 32 s on 16 vCPUs (Intel Xeon).", "Together these used 27 vCPU-minutes."]}}